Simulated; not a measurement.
{"material": "amorphous SiO₂/largely crystalline HfO₂ with an oxide layer of Sn", "family": "dipole layers between amorphous silica and largely crystalline hafnia", "design": {"dopant": "Sn", "codopant": null, "share": 50}, "added_cations_1e14_per_cm2": {"Sn": 7.26}, "method": "Learned potentials made this structure. NEP89 quenched the two films, and PET-MAD relaxed them, and then, with every mass set to 25 u, melted the middle of the stack at 5000 K, held it at 3200 K for 4.5 ps, cooled it to 1400 K in 9 ps and then to 100 K, and relaxed it. r²SCAN at 500 eV (PAW, Γ point, dipole correction) then relaxed it for up to 12 steps, towards 0.12 eV/Å. Atoms tagged 0 stayed where the potentials put them, and those tagged 2 moved as one body. The undoped stacks' and crystalline oxides' values were calculated beforehand in the DFT code, with the same PAW files. A threshold shift is the vacuum step of a blank, which is the same stack with a layer of HfO₂, less this stack's.", "check_against_measurements": "This method missed its check: for six elements, differences between mean shifts were 0.32 V off, where 0.25 was allowed and predicting no change gives 0.44. That supports a large change's direction, and not its size. The other quantities are unchecked. No measured shift was compared for Sn.", "limits": "There is no silicon channel, gate metal or fixed charge, and the layer was put at the interface by hand. The potentials have no explicit long-range electrostatics. PET-MAD's energies favour large dipoles more than r²SCAN's do, so it probably exaggerates differences between layers. The slab's free faces can set its gap. The melt's height is fixed by an assumed volume for each oxide, which the added thickness mostly repeats.", "note": "This is one small glass. Its step scatters from glass to glass by 0.6 to 1.2 V, depending on the layer, so only the mean of many is a prediction. A state's shares are as the DFT code divides it among the atoms, and another division would give other shares.", "zero_of_the_shifts": "The blank only adds HfO₂ to HfO₂, which should shift nothing, yet its vacuum step lies 0.26 ± 0.05 V from that of the stack with no layer, for an unknown cause. So the zero of these shifts is unsure by about that much, and those from the blank were mostly more negative than the measured ones. This layer's mean shift is negative from the blank and positive from the stack with no layer, so the calculation doesn't show which way it moves a threshold.", "threshold_shift_of_all_cells_V": {"mean": -0.005, "standard_error": 0.066, "cells": 121, "mean_from_the_stack_with_no_layer": 0.246}, "r2SCAN": {"vacuum_step_hafnia_less_silica_eV": -2.154, "slab_gap_eV": 2.843, "highest_filled_state_shares": {"Si": 0.01, "O": 0.96, "Hf": 0.0, "Sn": 0.02}, "lowest_empty_state_shares": {"Si": 0.02, "O": 0.59, "Hf": 0.04, "Sn": 0.34}, "threshold_shift_V": 0.736, "largest_force_left_eV_per_angstrom": 0.057, "dopants": {"Sn": {"effective_coordination_number": 5.07, "oxygen_bond_angstrom": 2.029, "share_of_its_oxygens_on_Si": 0.3, "share_of_its_oxygens_on_Hf": 0.61}}, "Si_O_Si_bridges": 42, "oxygens_on_one_Si": 12, "O_O_bonds": 0}, "structure_from_the_learned_potentials": {"cell_angstrom": [10.5, 10.5, 29.0], "elements": "Si O O Si Si Si Si O O Si Si O Si O O O O O O Si O O Si O O O O Si O Si O Si O O O O O O Si O O O Si O Si O Si Si O Si O Si Si O O Si O O O O O O O Si O Si O O O O O O O O O Hf Hf Hf O O O Hf O Hf O Hf O Hf Hf Hf O O O Hf O O Hf Hf O O Hf Hf O O O Hf O O Hf O O Hf O O O O O Hf Hf O O Hf O O Hf O O Hf Hf O O O O O O O O O O O Hf O O O O Sn Sn O O Sn Sn O Sn O O O O O O O Sn O O O O Sn Sn O", "tags": "000110000011010101110110011001011111011101001111100011011110010010101010121212222212222122112112112121211122111211212122112212222111211211211122111111111111111111111111", "positions_angstrom": [[0.76, 0.581, 5.713], [4.452, 4.374, 7.879], [8.65, 3.185, 6.602], [3.948, 3.87, 11.914], [0.235, 5.383, 9.659], [4.683, 7.5, 6.412], [5.706, 1.906, 5.805], [0.191, 9.733, 6.42], [2.17, 0.05, 5.06], [8.631, 1.666, 6.013], [6.312, 6.999, 10.439], [4.766, 7.133, 9.994], [9.533, 9.768, 7.562], [6.862, 10.334, 18.803], [4.379, 6.017, 5.799], [0.76, 5.533, 13.938], [1.183, 1.844, 6.638], [3.32, 10.314, 12.01], [6.846, 5.69, 11.186], [7.976, 1.716, 12.221], [5.341, 3.475, 5.541], [5.276, 9.706, 9.006], [6.789, 4.586, 12.36], [3.704, 10.429, 7.315], [3.813, 7.754, 7.768], [2.786, 8.817, 9.856], [10.198, 6.959, 9.696], [9.352, 4.511, 7.206], [2.787, 3.875, 5.902], [1.314, 5.307, 12.36], [4.206, 8.718, 5.422], [8.012, 5.254, 15.187], [10.401, 9.625, 8.93], [7.594, 5.145, 13.626], [7.934, 1.442, 13.797], [7.158, 0.501, 11.442], [7.197, 1.58, 5.262], [6.359, 8.322, 11.396], [3.096, 4.501, 8.947], [5.218, 4.45, 12.699], [8.646, 0.603, 7.255], [3.836, 4.3, 10.351], [1.56, 3.396, 6.849], [2.054, 3.38, 8.395], [4.179, 8.439, 9.172], [0.29, 4.743, 11.18], [10.092, 8.54, 10.089], [3.229, 1.174, 11.161], [1.687, 6.719, 11.756], [7.62, 7.162, 7.561], [9.89, 1.242, 5.02], [4.726, 0.668, 8.345], [7.492, 9.422, 11.577], [4.08, 2.272, 11.996], [8.622, 8.436, 7.558], [0.484, 1.726, 12.444], [7.183, 6.959, 9.082], [3.872, 1.281, 9.62], [2.626, 4.406, 12.637], [9.582, 4.357, 8.802], [0.354, 4.46, 6.57], [0.439, 9.003, 11.449], [4.675, 0.869, 5.086], [4.265, 4.461, 6.254], [1.638, 1.654, 11.3], [3.661, 10.243, 5.69], [1.823, 5.597, 9.13], [8.454, 5.859, 6.977], [8.599, 8.926, 10.528], [5.608, 1.663, 7.422], [7.393, 3.172, 11.829], [6.298, 7.531, 6.674], [2.03, 6.699, 18.79], [6.624, 1.595, 23.978], [1.307, 10.492, 17.853], [5.186, 1.594, 22.452], [6.408, 1.818, 18.376], [10.441, 5.089, 22.448], [6.298, 10.343, 22.165], [9.068, 5.088, 23.916], [3.772, 6.849, 21.973], [10.436, 1.593, 22.449], [1.2, 5.174, 16.41], [5.183, 8.595, 22.458], [3.77, 10.347, 21.97], [7.771, 10.342, 23.55], [9.03, 3.334, 21.965], [3.724, 6.995, 19.867], [7.774, 6.842, 23.55], [7.774, 3.339, 23.548], [2.114, 3.745, 18.829], [0.814, 2.007, 16.283], [3.812, 8.599, 23.93], [8.934, 8.09, 16.705], [7.541, 5.197, 19.892], [9.024, 6.844, 21.966], [0.872, 8.572, 18.672], [8.567, 10.222, 19.889], [1.372, 8.594, 23.977], [10.204, 5.142, 20.292], [2.521, 6.844, 23.555], [8.793, 3.453, 19.783], [6.307, 3.342, 22.157], [4.458, 9.791, 18.002], [0.562, 0.511, 13.584], [1.011, 10.451, 15.804], [1.057, 3.341, 22.157], [6.629, 5.09, 23.978], [0.995, 1.926, 18.543], [8.968, 3.994, 15.553], [7.623, 8.501, 20.282], [2.523, 3.342, 23.551], [5.055, 3.513, 18.284], [10.229, 8.539, 20.358], [1.05, 6.844, 22.164], [2.448, 8.834, 19.913], [1.048, 10.345, 22.164], [8.699, 6.901, 19.901], [2.519, 10.345, 23.554], [9.064, 8.594, 23.921], [9.433, 9.506, 18.193], [3.788, 10.315, 19.771], [3.814, 1.594, 23.926], [3.779, 3.34, 21.969], [3.803, 3.262, 19.825], [6.299, 6.845, 22.167], [1.377, 5.091, 23.977], [10.435, 8.594, 22.45], [5.19, 5.091, 22.454], [3.396, 7.477, 15.787], [7.565, 3.452, 18.148], [10.009, 6.851, 18.252], [9.02, 10.344, 21.963], [4.452, 5.134, 20.353], [2.609, 1.484, 19.661], [6.624, 8.593, 23.98], [10.295, 1.576, 20.117], [8.906, 6.624, 15.377], [1.371, 1.597, 23.979], [5.045, 1.588, 20.192], [7.275, 0.096, 15.132], [2.821, 10.362, 15.299], [3.818, 5.093, 23.922], [9.064, 1.588, 23.923], [3.824, 7.817, 13.071], [4.033, 8.984, 14.604], [0.34, 3.71, 15.213], [7.569, 7.104, 18.084], [7.798, 1.704, 19.935], [6.087, 8.594, 18.216], [6.404, 5.169, 18.067], [9.537, 1.56, 11.716], [2.519, 8.486, 11.776], [6.706, 1.308, 16.519], [5.064, 6.76, 18.335], [4.971, 8.581, 20.317], [1.198, 8.447, 13.998], [9.421, 9.738, 15.308], [8.138, 9.18, 13.077], [7.092, 8.915, 16.418], [10.058, 9.291, 13.317], [6.686, 5.268, 16.112], [10.149, 3.516, 18.249], [5.639, 9.992, 14.318], [0.702, 8.297, 16.542], [1.591, 6.899, 15.283], [0.76, 5.204, 18.448], [0.523, 3.04, 13.377]]}, "structure_after_r2SCAN": {"cell_angstrom": [10.5, 10.5, 29.0], "elements": "Si O O Si Si Si Si O O Si Si O Si O O O O O O Si O O Si O O O O Si O Si O Si O O O O O O Si O O O Si O Si O Si Si O Si O Si Si O O Si O O O O O O O Si O Si O O O O O O O O O Hf Hf Hf O O O Hf O Hf O Hf O Hf Hf Hf O O O Hf O O Hf Hf O O Hf Hf O O O Hf O O Hf O O Hf O O O O O Hf Hf O O Hf O O Hf O O Hf Hf O O O O O O O O O O O Hf O O O O Sn Sn O O Sn Sn O Sn O O O O O O O Sn O O O O Sn Sn O", "tags": "000110000011010101110110011001011111011101001111100011011110010010101010121212222212222122112112112121211122111211212122112212222111211211211122111111111111111111111111", "positions_angstrom": [[0.76, 0.581, 5.713], [4.452, 4.374, 7.879], [8.65, 3.185, 6.602], [4.051, 3.873, 11.891], [0.271, 5.384, 9.627], [4.683, 7.5, 6.412], [5.706, 1.906, 5.805], [0.191, 9.733, 6.42], [2.17, 0.05, 5.06], [8.631, 1.666, 6.013], [6.35, 7.086, 10.461], [4.795, 7.207, 10.037], [9.533, 9.768, 7.562], [7.272, 10.463, 18.803], [4.379, 6.017, 5.799], [0.929, 5.613, 13.88], [1.183, 1.844, 6.638], [3.371, 10.342, 12.014], [6.903, 5.796, 11.226], [8.101, 1.795, 12.162], [5.341, 3.475, 5.541], [5.299, 9.72, 8.991], [6.89, 4.649, 12.352], [3.704, 10.429, 7.315], [3.813, 7.754, 7.768], [2.812, 8.872, 9.837], [10.236, 6.956, 9.674], [9.352, 4.511, 7.206], [2.787, 3.875, 5.902], [1.448, 5.317, 12.299], [4.206, 8.718, 5.422], [8.244, 5.371, 15.129], [10.417, 9.639, 8.92], [7.725, 5.199, 13.608], [8.095, 1.541, 13.742], [7.288, 0.562, 11.41], [7.197, 1.58, 5.262], [6.42, 8.414, 11.42], [3.11, 4.495, 8.936], [5.321, 4.46, 12.68], [8.646, 0.603, 7.255], [3.868, 4.308, 10.337], [1.56, 3.396, 6.849], [2.054, 3.38, 8.395], [4.197, 8.466, 9.152], [0.382, 4.762, 11.156], [10.147, 8.535, 10.063], [3.306, 1.199, 11.156], [1.881, 6.693, 11.661], [7.62, 7.162, 7.561], [9.89, 1.242, 5.02], [4.726, 0.668, 8.345], [7.592, 9.479, 11.578], [4.194, 2.277, 11.98], [8.622, 8.436, 7.558], [0.584, 1.812, 12.393], [7.183, 6.988, 9.086], [3.908, 1.3, 9.614], [2.732, 4.39, 12.642], [9.582, 4.357, 8.802], [0.354, 4.46, 6.57], [0.515, 8.983, 11.412], [4.675, 0.869, 5.086], [4.265, 4.461, 6.254], [1.743, 1.734, 11.264], [3.661, 10.243, 5.69], [1.852, 5.605, 9.086], [8.454, 5.859, 6.977], [8.661, 8.904, 10.536], [5.608, 1.663, 7.422], [7.506, 3.253, 11.786], [6.298, 7.531, 6.674], [2.442, 6.836, 18.728], [7.111, 1.741, 23.904], [1.654, 10.618, 17.744], [5.673, 1.74, 22.378], [6.842, 1.955, 18.332], [10.928, 5.235, 22.374], [6.785, 10.489, 22.091], [9.556, 5.234, 23.842], [4.259, 6.995, 21.898], [10.923, 1.739, 22.375], [1.511, 5.28, 16.322], [5.67, 8.741, 22.384], [4.257, 10.493, 21.895], [8.258, 10.488, 23.476], [9.517, 3.48, 21.89], [4.136, 7.136, 19.799], [8.261, 6.988, 23.476], [8.261, 3.485, 23.474], [2.539, 3.893, 18.769], [1.119, 2.137, 16.187], [4.299, 8.745, 23.856], [9.285, 8.177, 16.642], [7.981, 5.334, 19.87], [9.511, 6.99, 21.891], [1.293, 8.707, 18.567], [9.012, 10.34, 19.829], [1.859, 8.74, 23.903], [10.665, 5.288, 20.222], [3.008, 6.99, 23.48], [9.243, 3.595, 19.719], [6.794, 3.488, 22.082], [4.874, 9.931, 17.931], [0.703, 0.584, 13.51], [1.256, 10.588, 15.694], [1.544, 3.487, 22.083], [7.116, 5.236, 23.904], [1.422, 2.05, 18.448], [9.208, 4.127, 15.523], [8.081, 8.632, 20.266], [3.01, 3.488, 23.477], [5.486, 3.643, 18.234], [10.694, 8.682, 20.275], [1.537, 6.99, 22.09], [2.882, 8.993, 19.807], [1.535, 10.491, 22.089], [9.148, 7.038, 19.851], [3.006, 10.491, 23.48], [9.551, 8.74, 23.846], [9.817, 9.601, 18.12], [4.232, 10.46, 19.7], [4.301, 1.74, 23.852], [4.266, 3.486, 21.894], [4.229, 3.408, 19.753], [6.786, 6.991, 22.092], [1.864, 5.237, 23.903], [10.922, 8.74, 22.376], [5.677, 5.237, 22.379], [3.639, 7.551, 15.711], [7.985, 3.612, 18.112], [10.42, 6.965, 18.173], [9.507, 10.49, 21.889], [4.897, 5.281, 20.273], [3.084, 1.618, 19.486], [7.111, 8.739, 23.906], [10.786, 1.719, 20.056], [9.148, 6.743, 15.276], [1.858, 1.743, 23.904], [5.491, 1.739, 20.134], [7.528, 0.166, 15.081], [3.047, 10.434, 15.166], [4.305, 5.239, 23.848], [9.551, 1.734, 23.849], [3.987, 7.844, 13.0], [4.257, 9.041, 14.498], [0.57, 3.829, 15.16], [7.966, 7.228, 18.067], [8.281, 1.836, 19.852], [6.49, 8.733, 18.188], [6.803, 5.312, 18.057], [9.653, 1.63, 11.646], [2.615, 8.496, 11.755], [7.071, 1.403, 16.491], [5.456, 6.9, 18.271], [5.414, 8.712, 20.237], [1.396, 8.487, 13.849], [9.677, 9.831, 15.242], [8.286, 9.281, 13.07], [7.444, 9.016, 16.395], [10.221, 9.35, 13.262], [6.957, 5.424, 16.105], [10.576, 3.642, 18.173], [5.876, 10.032, 14.325], [1.015, 8.413, 16.426], [1.853, 6.981, 15.16], [1.188, 5.334, 18.366], [0.591, 3.119, 13.331]]}, "run_times": ["melt and quench of 2 cells with the learned potential PET-MAD, 64 runs (168 atoms): 2,210 to 6,397 s each on 4 vCPUs (AMD EPYC, Intel Xeon).", "r²SCAN relaxation, 126 runs (168 atoms): 108 to 1,826 s each on 16 vCPUs (AMD EPYC, Intel Xeon).", "HSE06 single point, 4 runs (168 atoms): 455 to 894 s each on 16 vCPUs (AMD EPYC, Intel Xeon)."]}